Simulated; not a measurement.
{"formula": "Ba8IrPt2Ag", "space_group": "P2/m", "property": "relaxed structure and formation energy", "method": {"name": "r²SCAN", "program": "our DFT code", "known_error": "On alloys and other crystals with few anions or none in our tests, it missed measured formation enthalpies by 0.05 eV per atom and volumes by 1.5% on average. Its competing phases and elements may have used any of our builds. Put on one zero, their energies agreed within 0.13 meV per atom in nine of ten, but about one magnetic run in fifty ended in another state."}, "notes": ["A learned potential took the relaxation's first steps, and DFT finished it. No distortion of lower symmetry was looked for, except any that an order of spins or orbitals brings, so the crystal may be unstable against one.", "The values with spin–orbit coupling rest on a further run, with no atom moved. All the others leave it out. In our tests on six compounds, our DFT code and VASP differed by 0.01 eV per atom on average in the coupling's effect on the formation energy.", "The hull is built from a list of measured and predicted phases of these elements, in the same method. Most of those were relaxed by a learned potential and then loosely by DFT, which in a few left the potential's cell as it was.", "In our tests the cohesive energies of 22 transition metals missed by 0.4 eV per atom on average, and a compound carries its elements' errors in proportion.", "The states at the Fermi level are averaged over about 0.1 eV.", "A label such as Ba1 counts that element's sites, in the structure's order.", "The formation energy is relative to bcc Ba, fcc Ir, fcc Pt and fcc Ag.", "Our list of phases has no other structure of this formula, so none was compared."], "values": {"formation_energy_eV_per_atom": -0.464, "energy_above_hull_meV_per_atom": 21, "cohesive_energy_eV_per_atom": 3.6, "band_gap_eV": 0.0, "states_at_fermi_level_per_eV_per_atom": 0.34, "unenhanced_sommerfeld_coefficient_mJ_per_K2_per_mol_of_atoms": 0.81, "density_g_per_cm3": 5.54, "volume_Å3_per_atom": 44.7, "magnetic_order": "none", "formation_energy_with_spin_orbit_eV_per_atom": -0.428, "band_gap_with_spin_orbit_eV": 0.0, "states_at_fermi_level_with_spin_orbit_per_eV_per_atom": 0.34, "dimensions_of_bonding": 3, "is_polar": false, "nearest_neighbours_Å": {"Ba–Ir": 3.06, "Ba–Pt": 3.12, "Ba–Ag": 3.32}, "neighbours": {"Ba1": "1 Ir at 3.13 Å and 2 Pt at 3.22 Å", "Ba2": "2 Pt at 3.12 Å and 1 Ag at 3.37 Å", "Ba3": "1 Ir at 3.06 Å, 1 Pt at 3.17 Å and 1 Ag at 3.32 Å", "Ir": "6 Ba (4 at 3.06 and 2 at 3.13 Å) [octahedron]", "Pt": "6 Ba (2 at 3.12, 2 at 3.17 and 2 at 3.22 Å) [octahedron, angles 80 to 95°]", "Ag": "6 Ba (4 at 3.32 and 2 at 3.37 Å) [octahedron, angles 81 to 99°]"}, "lowest_mixture_of_other_formulas": [{"formula": "Ba3Pt", "space_group": "R-3", "share_of_atoms": 0.619, "formation_energy_eV_per_atom": -0.579, "structure_is_from": "our own calculations"}, {"formula": "Ba8Ir7", "space_group": "P-6m2", "share_of_atoms": 0.179, "formation_energy_eV_per_atom": -0.312, "structure_is_from": "our own calculations"}, {"formula": "BaAg", "space_group": "Pnma", "share_of_atoms": 0.167, "formation_energy_eV_per_atom": -0.267, "structure_is_from": "the Materials Project"}, {"formula": "Ba2Pt", "space_group": "R-3m", "share_of_atoms": 0.036, "formation_energy_eV_per_atom": -0.723, "structure_is_from": "Alexandria"}], "energy_above_that_mixture_meV_per_atom": 21}, "structure": {"cell": {"a": 7.548, "b": 9.355, "c": 7.597, "beta": 90.51}, "sites": [["Ba", "2m", 0.2801, 0, 0.6985], ["Ba", "2n", 0.3022, 0.5, 0.6759], ["Ba", "4o", 0.2138, 0.2309, 0.1921], ["Ir", "1a", 0, 0, 0], ["Pt", "2l", 0.5, 0.2455, 0.5], ["Ag", "1b", 0, 0.5, 0]], "relaxed_in": "r²SCAN", "before_relaxation": {"source": "a calculated one from the Alexandria database", "space_group": "P2/m", "cell": {"a": 7.529, "b": 9.445, "c": 7.687, "beta": 90.36}, "sites": [["Ba", "2m", 0.2662, 0, 0.683], ["Ba", "2n", 0.2864, 0.5, 0.6621], ["Ba", "4o", 0.2292, 0.2318, 0.1781], ["Ir", "1a", 0, 0, 0], ["Pt", "2l", 0.5, 0.2457, 0.5], ["Ag", "1b", 0, 0.5, 0]]}}, "notes_on_the_results": {"notes": ["No lower state came from starting with parallel spins."]}, "run_times": {"relaxation_and_ground_state": ["The learned potential PET-MAD, first guess at the structure, which DFT may not use (12 atoms): 12 s on 4 vCPUs (AMD EPYC).", "Our DFT code, r²SCAN single point, 2 runs (12 atoms): 20 s (72 k-points, light settings) and 49 s (3×3×3 k-mesh, spin-polarised) on 4 vCPUs (AMD EPYC).", "Our DFT code, r²SCAN single point, 2 runs (12 atoms, 72 k-points, spin-polarised, light settings): 14 to 18 s each on 16 vCPUs (AMD EPYC).", "Our DFT code, r²SCAN relaxation, 3 runs (12 atoms): from 13 s (72 k-points, 2 steps) to 35 s (72 k-points, 9 steps) on 16 vCPUs (AMD EPYC), summing to 69 s.", "Our DFT code, r²SCAN single point with band energies (12 atoms, 96 k-points, bands at 161 k-points): 29 s on 16 vCPUs (AMD EPYC).", "Our DFT code, r²SCAN single point with density of states (12 atoms, 32 k-points, 256-point k-mesh for the density of states): 18 s on 16 vCPUs (AMD EPYC).", "Our DFT code, r²SCAN+SOC single point with density of states (12 atoms, 32 k-points, 256-point k-mesh for the density of states): 68 s on 16 vCPUs (AMD EPYC).", "Together these used 63 vCPU-minutes."]}}